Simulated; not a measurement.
{"formula": "AgMgGaTe3", "space_group": "Cm", "property": "Raman spectrum", "method": {"name": "harmonic modes at Γ, from force constants by displacements in r²SCAN+rVV10, and Born charges and Raman tensors by perturbation theory in r²SCAN, with Placzek's formula for a powder's areas at 532 nm and 300 K, off resonance", "program": "The DFT code, with our own scripts for the modes, their symmetries and their areas", "known_error": "In our tests on 40 insulators, half of 110 measured Raman lines were met within 1.4%, and nine in ten within 7%."}, "notes": ["Strongest means of largest area. Widths aren't calculated, and a narrow line may stand taller.", "Only a few kinds of bond are examined in naming a mode's motion, so it may also stretch others.", "The values leave out spin–orbit coupling.", "The remaining notes are on the crystal's structure and ground state.", "r²SCAN+rVV10 puts Cu's and Ag's filled d levels too high, so such a compound's gap is typically 0.6 to 1.1 eV too narrow, and can close."], "caution": "Some of these results are doubtful; see the notes after them.", "structure": {"cell": {"a": 14.784, "b": 4.408, "c": 6.409, "beta": 115.9}, "sites": [["Ag", "2a", 0, 0, 0], ["Mg", "2a", 0.328, 0, 0.3292], ["Ga", "2a", 0.6594, 0, 0.6423], ["Te", "2a", 0.1619, 0, 0.8896], ["Te", "2a", 0.4988, 0, 0.2574], ["Te", "2a", 0.8239, 0, 0.5852]], "relaxed_in": "r²SCAN+rVV10", "starting_structure": "a calculated one, made by putting other elements into a structure from the Materials Project or the Crystallography Open Database and relaxing it with the learned potential PET-OMat"}, "values": {"lines_allowed_by_symmetry": 15, "strongest_line_cm-1": null, "strongest_line_percent_of_area": null, "strongest_line_efficiency_1e-9_per_cm_per_sr": null, "total_efficiency_1e-9_per_cm_per_sr": null, "lines": [{"frequency_cm-1": 29, "symmetry": "A″", "area_percent_of_strongest": null, "kinetic_energy_and_motion": "Te 56%, Ag 35%"}, {"frequency_cm-1": 55, "symmetry": "A″", "area_percent_of_strongest": null, "kinetic_energy_and_motion": "Te 67%, Ga 23%"}, {"frequency_cm-1": 58, "symmetry": "A′", "area_percent_of_strongest": null, "kinetic_energy_and_motion": "Ag 45%, Te 42%"}, {"frequency_cm-1": 68, "symmetry": "A′", "area_percent_of_strongest": null, "kinetic_energy_and_motion": "Te 49%, Ag 33%"}, {"frequency_cm-1": 109, "symmetry": "A′", "area_percent_of_strongest": null, "kinetic_energy_and_motion": "Te 93%"}, {"frequency_cm-1": 122, "symmetry": "A′", "area_percent_of_strongest": null, "kinetic_energy_and_motion": "Te 58%, Ag 34%"}, {"frequency_cm-1": 125, "symmetry": "A′", "area_percent_of_strongest": null, "kinetic_energy_and_motion": "Te 50%, Ag 43%"}, {"frequency_cm-1": 135, "symmetry": "A″", "area_percent_of_strongest": null, "kinetic_energy_and_motion": "Te 54%, Ag 45%"}, {"frequency_cm-1": 139, "symmetry": "A′", "area_percent_of_strongest": null, "kinetic_energy_and_motion": "Te 95%"}, {"frequency_cm-1": 158, "symmetry": "A″", "area_percent_of_strongest": null, "kinetic_energy_and_motion": "Ga 60%, Te 40%; stretches Ga–Te"}, {"frequency_cm-1": 204, "symmetry": "A′", "area_percent_of_strongest": null, "kinetic_energy_and_motion": "Ga 70%, Te 30%; stretches Ga–Te"}, {"frequency_cm-1": 222, "symmetry": "A′", "area_percent_of_strongest": null, "kinetic_energy_and_motion": "Ga 71%, Te 29%; stretches Ga–Te"}, {"frequency_cm-1": 239, "symmetry": "A′", "area_percent_of_strongest": null, "kinetic_energy_and_motion": "Mg 86%"}, {"frequency_cm-1": 250, "symmetry": "A″", "area_percent_of_strongest": null, "kinetic_energy_and_motion": "Mg 83%, Te 17%"}, {"frequency_cm-1": 269, "symmetry": "A′", "area_percent_of_strongest": null, "kinetic_energy_and_motion": "Mg 89%"}], "optical_modes_by_where_symmetry_allows_them": {"Raman and infrared": "10A′ + 5A″"}, "mean_electronic_permittivity": 7.93}, "ground_state": {"method": "r²SCAN+rVV10", "program": "dft", "energy_above_hull_meV_per_atom": 31, "magnetic_order": "none"}, "notes_on_the_results": {"notes": ["In r²SCAN+rVV10 the least direct gap is only 0.63 eV, under our limit of 0.7 eV, below which a response of third order depends strongly on the gap, and may not be converged. So the lines' areas are unsettled, and nothing that rests on them counts as a value.", "Its lines under 50 cm⁻¹ aren't counted among the strongest, in the shares or in the efficiencies. They lie close to the laser's own line, and their areas go nearly as the inverse square of an unsure frequency. As calculated, and in percent of the strongest line above 50 cm⁻¹, the area is 88 at 29 cm⁻¹.", "By the unsettled areas, the line of largest area above 50 cm⁻¹, at 139 cm⁻¹ and of symmetry A′, has an efficiency of 3346 × 10⁻⁹ per cm and steradian, and 22% of the area of all the transverse lines above 50 cm⁻¹. Together, they have 15107 × 10⁻⁹ per cm and steradian.", "The line at 204 cm⁻¹ is 70% as strong as the strongest, so the calculation's error could make them change places.", "In the vibration at 139 cm⁻¹, with the largest move of an atom taken as 0.1 Å, the first-order changes of length include +0.05 to +0.07 Å for Ga–Te (2.57 to 2.71 Å long, and changing most at 2.71), −0.11 to +0.01 Å for Ag–Te (2.76 to 2.79 Å long, and changing most at 2.78) and −0.05 to −0.03 Å for Mg–Te (2.76 to 2.81 Å long, and changing most at 2.81).", "For the three strongest lines above 50 cm⁻¹ by the unsettled areas, the sites with at least 15% of the kinetic energy are: Te1 (48%), Te3 (28%) and Te2 (19%) in the A′ line at 139 cm⁻¹; Ga (70%) and Te3 (21%) in the A′ line at 204 cm⁻¹; Ga (71%) and Te2 (24%) in the A′ line at 222 cm⁻¹. An element's sites are numbered in the structure's order.", "With a least direct gap of only 0.63 eV in r²SCAN+rVV10, the Raman strengths are rough, and in our test a gap of 1.2 eV gave ZnO the wrong strongest line. They grow fast as a gap narrows, so any error in the gap shows in them, and a laser of 2.33 eV that is near the real gap, or above it, gives other strengths, by resonance.", "Polar modes are given at their transverse frequencies, with only the Raman area that is scattered within about 15 cm⁻¹ of those. Their longitudinal and oblique waves scatter at other frequencies, up to 284 cm⁻¹, and are left out of the lines, the total and the shares.", "A separate calculation of its harmonic spectrum, by frozen waves, found no imaginary mode at its own wavevectors."]}, "run_times": {"this_property": ["r²SCAN+rVV10 finite-difference Γ-point phonons with their ground state (6 atoms, 192 k-points): 8 s on one H100 GPU.", "r²SCAN DFPT permittivity and Born charges with their ground state (6 atoms, 192 k-points, further k-points of its own for the field's response): 47 s on 16 vCPUs (AMD EPYC).", "r²SCAN DFPT Raman tensors and χ⁽²⁾ with their ground state (6 atoms, 100 k-points, 700-point k-mesh for the density and further k-points of its own for the field's response): 14 min on 16 vCPUs (AMD EPYC).", "Together these used 3.9 vCPU-hours and 8 s of an H100."]}}